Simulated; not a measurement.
{"formula": "KAl3(SO4)2(OH)6", "space_group": "R-3m", "property": "relaxed structure and ground state", "method": {"name": "revPBE+D3", "program": "dft", "in_general": "The crystal is relaxed with density functional theory in a plane-wave PAW code, using revPBE+D3, with spin. That is revPBE, a GGA functional, with the D3(BJ) correction for dispersion forces. DFT starts from a learned potential's guess (PET-MAD or PET-OMat) where that lies near the starting structure, and from the starting structure too where the guess goes far. A few collinear magnetic orders are tried wherever a moment survives, and the relaxation keeps the starting symmetry unless such an order lowers it. All this is at 0 K, for perfectly ordered crystals, without zero-point energy, spin–orbit coupling or a Hubbard U."}, "values": {"volume_Å3_per_atom": 9.42, "density_g_per_cm3": 2.81, "formation_energy_eV_per_atom": -1.803, "band_gap_eV": 5.82, "least_direct_gap_eV": 6.26, "magnetic_order": "none"}, "structure": {"cell": {"a": 7.028, "c": 17.173}, "sites": [["K", "3a", 0, 0, 0], ["Al", "9d", 0.5, 0, 0.5], ["H", "18h", 0.136, 0.864, 0.5535], ["S", "6c", 0, 0, 0.3057], ["O", "6c", 0, 0, 0.3917], ["O", "18h", 0.116, 0.884, 0.7239], ["O", "18h", 0.1265, 0.8735, 0.14]], "relaxed_in": "revPBE+D3", "starting_structure": "a measured one from the Crystallography Open Database", "before_relaxation": {"space_group": "R-3m", "cell": {"a": 7.02, "c": 17.223}, "sites": [["K", "3a", 0, 0, 0], ["Al", "9d", 0.5, 0, 0.5], ["H", "18h", 0.1593, 0.8407, 0.5467], ["S", "6c", 0, 0, 0.3029], ["O", "6c", 0, 0, 0.3871], ["O", "18h", 0.1155, 0.8845, 0.7266], ["O", "18h", 0.1259, 0.8741, 0.1426]]}}, "measured": ["Measured at an unlisted temperature: a = 7.020 Å and c = 17.223 Å (Neues Jahrbuch für Mineralogie, Monatshefte, page 406, 1976; COD 9009284). The relaxed volume is 0.1% smaller. In the measured cell, the relaxed fractional coordinates put every atom but H within 0.08 Å of its measured place, and every H within 0.31 Å. A measured place of H is often rough, above all where it was found with X-rays, which hardly see H and put it too near the atom that it is bonded to."], "notes_on_the_results": {"notes": ["Relaxed KAl₃(SO₄)₂(OH)₆: space group R-3m, 26 atoms in the primitive cell, 9.42 Å³ per atom, 2.81 g/cm³", "Neighbours: K has 12 O (6 at 2.82 and 6 at 2.86 Å) [distorted KO₁₂ icosahedron]. Al has 6 O (4 at 1.89 and 2 at 1.98 Å) [AlO₆ octahedron]. H has 1 O at 0.98 Å, and faces 1 O at 1.90 Å (O–H···O 178°). S has 4 O (1 at 1.48 and 3 at 1.50 Å). O1 has 1 S at 1.48 Å. O2 has 1 S at 1.50 Å, 1 Al at 1.98 Å (S–O–Al 128°) and 1 K at 2.82 Å. O3 has 1 H at 0.98 Å, 2 Al at 1.89 Å (Al–O–Al 137°) and 1 K at 2.86 Å. The shortest K–Al distance is 3.51 Å and Al–Al 3.51 Å.", "DFT ends in this structure both from the starting structure and from a learned potential's guess.", "Formation energy: −1.803 eV per atom, from bcc K (space group Im-3m), fcc Al (space group Fm-3m), H₂ molecules, orthorhombic S₈ (space group Fddd) and O₂ molecules.", "Magnetism: no moments survive from a start with parallel spins.", "Band gap (revPBE+D3): 5.82 eV, indirect, from the zone-boundary point k = (0.5, 0, 0.5) to Γ. The least direct gap is 6.26 eV, at Γ. Here k is in the reciprocal axes of the conventional cell."]}, "run_times": {"this_calculation": ["revPBE+D3 single point, 3 runs (26 atoms): from 9 s (196 k-points) to 13 s (50 k-points, spin-polarised) on 4 vCPUs (AMD EPYC), summing to 35 s.", "revPBE+D3 relaxation, 2 runs (26 atoms): 17 s (3×3×3 k-mesh, 9 steps) and 18 s (50 k-points, 7 steps) on 4 vCPUs (AMD EPYC).", "revPBE+D3 single point with band energies, 2 runs (26 atoms, 50 k-points): 6 s (bands at 8 k-points) and 8 s (bands at 33 k-points) on 4 vCPUs (AMD EPYC).", "s-dftd3, D3 dispersion energies at several volumes (26 atoms): 1 s on 4 vCPUs (Intel Xeon).", "Together these used 5.7 vCPU-minutes."]}}